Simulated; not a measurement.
{"film": "amorphous In–Ga–Zn oxide (In:Ga:Zn = 4:2:3)", "defect": "an oxygen vacancy", "method": "Plane-wave PAW DFT in VASP 6.6.1, with the potentials In_d, Ga_d_GW, Zn, O and H, at 450 eV, in a periodic amorphous cell of about 72 metal atoms, made self-consistent at the one k-point (¼, ¼, ¼). Each run begins with a rough one in PBEsol, which in a charged cell gives a BRMIX warning, as it starts from neutral atoms. Every run is a single point at a structure that r²SCAN relaxed in our DFT code, in a cell that a learned potential had quenched. A defect's structure is a minimum from a search about one site. It needn't be the lowest there, nor its charge the stable one. The cell has one defect for about 100 O, and a uniform background cancels any charge. Its O are matched to the perfect film's by the least movement, which also names any vacant site, and a distance from the defect is from the nearest of that site and its H. r²SCAN and LAK are meta-GGAs, and HSE06 is a screened hybrid. A hyperfine coupling, as ESR or ENDOR sees it, is between the cell's one unpaired electron and a nucleus, with the atoms at rest, scalar relativity and no spin–orbit coupling. It has an isotropic (Fermi contact) part and a dipolar one, and its principal values include both. The core's polarisation is included for O, and left out for the metals. The nuclear g-factors are 5.586 for ¹H, −0.758 for ¹⁷O, 1.231 for ¹¹⁵In, 1.344 for ⁶⁹Ga and 0.350 for ⁶⁷Zn, from PySCF's table. An atom's spin is that within its own sphere, so the atoms' spins add up to less than one, and H's small sphere holds only about 37% of a neutral H atom's. The spread is the share of the atoms over which the spin lies, by the participation ratio of their spins' sizes. The pattern's standard deviation is that in field of all the ESR lines together, resolved splittings included, from the couplings of all the cell's In, Ga and H, taken as those isotopes, over all directions, at a g of 2 and in a much greater field. It isn't one line's width, and where one nucleus gives most of it, ESR may see separate lines. In, Ga and Zn count as bonded to O within 2.65, 2.35 and 2.5 Å, and to H within 2.45, 2.2 and 2.25, and H to O within 1.3.", "film's_making": "The film is modelled by 6 cubic, periodic and stoichiometric cells of 168 atoms, with no surface and no hydrogen of their own. A learned potential cooled each from a melt, at 10 K/ps from 1,900 to 700 K, at no pressure. 2 more of this film's cells were dropped for beginning to crystallise. r²SCAN relaxed the cells to zero pressure, though a cube keeps a shear stress of about 1 GPa, and aged them: it put a vacancy (neutral, and +2) or a proton at each O, or a hydride beside each metal atom, relaxed, undid that and relaxed again, and kept any form that was over 0.04 eV lower with no O–O or metal–metal bond. A wider search can still find lower ones. A sputtered or ALD film isn't made so, and its structure may differ.", "known_errors": "Such a form is almost never the stable one, and many sites have none. Of about 2,100, 99% lay over the mean of the two neighbouring charges in HSE06, and a neutral H atom by 1.7 to 3.2 eV. In eight small radicals in r²SCAN, each element's largest principal values were on average within 3% of those of PySCF with all electrons. In another, whose spin lies in a p orbital of O, r²SCAN's isotropic part there was 50% too large, and HSE06's 4%. At a Zn with spin in its d shell, the core's term that is left out can exceed the isotropic coupling. In six defects' cells in r²SCAN, four k-points moved the largest isotropic coupling by at most 3%, though in three the gap closed, so a larger cell, which wasn't tried, might not hold the electron so. LAK's and HSE06's values are at r²SCAN's structure, and would differ at their own. No second code has repeated a film.", "lab_check": "Against the largest principal values at ten nuclei, of interstitial Zn in ZnSe, H in CaF₂, muonium in MgO and the radicals ZnH, GaO and InO, HSE06's median miss was 5%, with eight within 30%, which passes our bars of 15% and three quarters. r²SCAN's was 5%, and LAK's 6%. But the only Ga and In among them, in GaO and InO, were 46 and 68% too small in HSE06, 30 and 44% in r²SCAN, and 10 and 12% in LAK. We found no measured coupling of a vacancy, or in a film.", "series": "Hyperfine couplings: oxygen vacancies in amorphous In–Ga–Zn oxide (In:Ga:Zn = 4:2:3)", "cell": {"name": "cell 1, site 167", "atoms_with_no_defect": "In32 Ga16 Zn24 O96", "side_Å": 12.83, "film's_density_g/cm³": 6.04}, "charge": "+1", "metals_about_the_vacant_site_in_the_perfect_film": "In2Ga", "atoms_within_4_Å_of_the_defect_or_described_below,_by_their_numbers_in_this_cell,_xyz_in_Å": "the vacant site: 0.00 0.00 0.00; Ga 38: 1.35 0.22 -1.07; In 10: 0.51 -0.05 1.95; In 27: -1.51 -1.29 -0.58; O 88: 1.90 1.08 0.48; O 90: -1.09 1.88 -1.35; O 160: -0.65 1.70 2.09; O 111: -0.75 -0.97 -2.56; O 125: 0.28 -2.87 -0.38; O 105: 2.34 -1.28 -1.20; O 141: -2.53 -0.52 1.39; In 11: -0.71 3.02 0.38; O 157: 2.10 -1.54 1.78; O 128: 1.39 1.14 -2.62; Ga 33: 2.02 -2.47 0.17; O 153: -0.33 -1.60 3.09; O 142: -3.32 0.03 -1.10; In 30: -0.69 1.02 -3.30; Zn 70: -2.66 1.35 1.96; O 150: -2.23 -2.96 0.48; Ga 35: -2.96 1.86 -1.39; O 130: -2.87 2.61 0.51; O 112: 2.11 0.80 3.22; In 19: 2.54 3.08 0.39", "electrons": "one more than O²⁻, OH⁻, H⁻ and H₂ need", "spin's_spread": {"r²SCAN": 0.093, "LAK": 0.088, "HSE06": 0.08}, "atom_with_the_most_spin_in_its_sphere": {"r²SCAN": "Ga 38", "LAK": "Ga 38", "HSE06": "In 27"}, "nuclei,_which_are_any_H_and_the_atoms_with_the_most_spin_or_contact_density": [{"nucleus": "⁶⁹Ga of atom 38", "neighbours": "O at 1.80, 1.80 and 1.86 Å; nearest metal Ga at 3.04 Å", "from_the_defect_Å": 1.74, "in_the_perfect_film": "O at 1.81, 1.82, 1.84 and 1.87 Å; nearest metal Ga at 3.01 Å", "moved_from_there_Å": 0.27, "spin_in_s,_p_and_d": {"r²SCAN": "0.030 0.043 0.009", "LAK": "0.029 0.043 0.010", "HSE06": "0.030 0.045 0.010"}, "isotropic_coupling_MHz": {"r²SCAN": 577, "LAK": 567, "HSE06": 564}, "principal_values_MHz": {"r²SCAN": [544, 546, 640], "LAK": [530, 532, 638], "HSE06": [531, 532, 629]}}, {"nucleus": "¹¹⁵In of atom 27", "neighbours": "O at 2.11, 2.14, 2.30, 2.35, 2.39 and 2.56 Å; nearest metal Ga at 3.03 Å", "from_the_defect_Å": 2.07, "in_the_perfect_film": "O at 2.09, 2.09, 2.13, 2.28, 2.36 and 2.51 Å; nearest metal Ga at 3.09 Å", "moved_from_there_Å": 0.09, "spin_in_s,_p_and_d": {"r²SCAN": "0.034 0.035 0.009", "LAK": "0.033 0.038 0.009", "HSE06": "0.040 0.036 0.009"}, "isotropic_coupling_MHz": {"r²SCAN": 1010, "LAK": 903, "HSE06": 1097}, "principal_values_MHz": {"r²SCAN": [968, 970, 1093], "LAK": [857, 859, 992], "HSE06": [1051, 1052, 1187]}}, {"nucleus": "¹¹⁵In of atom 10", "neighbours": "O at 2.10, 2.11, 2.18, 2.21 and 2.32 Å; nearest metal In at 3.09 Å", "from_the_defect_Å": 2.02, "in_the_perfect_film": "O at 2.08, 2.08, 2.16, 2.19 and 2.22 Å; nearest metal In at 3.07 Å", "moved_from_there_Å": 0.1, "spin_in_s,_p_and_d": {"r²SCAN": "0.021 0.024 0.009", "LAK": "0.019 0.026 0.010", "HSE06": "0.024 0.026 0.010"}, "isotropic_coupling_MHz": {"r²SCAN": 624, "LAK": 552, "HSE06": 660}, "principal_values_MHz": {"r²SCAN": [591, 594, 687], "LAK": [516, 518, 621], "HSE06": [624, 627, 730]}}, {"nucleus": "¹⁷O of atom 88", "neighbours_(and_how_many_O_each_metal_has)": "Ga at 1.86 Å (3 O), In at 2.10 Å (5 O), In at 2.32 Å (5 O), In at 2.54 Å (6 O)", "from_the_defect_Å": 2.24, "in_the_perfect_film": "Ga at 1.87 Å (4 O), In at 2.04 Å (5 O), In at 2.19 Å (6 O)", "moved_from_there_Å": 0.6, "spin_in_s,_p_and_d": {"r²SCAN": "0.008 0.045 0.000", "LAK": "0.007 0.048 0.000", "HSE06": "0.008 0.044 0.000"}, "isotropic_coupling_MHz": {"r²SCAN": -69.4, "LAK": -69.9, "HSE06": -72.6}, "principal_values_MHz": {"r²SCAN": [-59.9, -60.6, -87.8], "LAK": [-60.7, -61.0, -88.1], "HSE06": [-62.8, -63.5, -91.5]}}, {"nucleus": "¹⁷O of atom 111", "neighbours_(and_how_many_O_each_metal_has)": "In at 2.12 Å (6 O), In at 2.14 Å (6 O), In at 2.18 Å (6 O)", "from_the_defect_Å": 2.84, "in_the_perfect_film": "In at 2.10 Å (6 O), In at 2.12 Å (6 O), In at 2.13 Å (6 O)", "moved_from_there_Å": 0.18, "spin_in_s,_p_and_d": {"r²SCAN": "0.005 0.043 0.000", "LAK": "0.005 0.045 0.000", "HSE06": "0.006 0.044 0.000"}, "isotropic_coupling_MHz": {"r²SCAN": -44.8, "LAK": -45.5, "HSE06": -46.8}, "principal_values_MHz": {"r²SCAN": [-36.1, -36.5, -61.9], "LAK": [-37.1, -37.2, -62.3], "HSE06": [-37.5, -38.2, -64.9]}}, {"nucleus": "¹¹⁵In of atom 19", "neighbours": "O at 2.06, 2.10, 2.11, 2.17 and 2.22 Å; nearest metal In at 3.24 Å", "from_the_defect_Å": 4.01, "in_the_perfect_film": "O at 2.04, 2.05, 2.10, 2.20 and 2.20 Å; nearest metal Ga at 3.25 Å", "moved_from_there_Å": 0.11, "spin_in_s,_p_and_d": {"r²SCAN": "0.006 0.004 0.001", "LAK": "0.005 0.004 0.001", "HSE06": "0.006 0.004 0.001"}, "isotropic_coupling_MHz": {"r²SCAN": 184, "LAK": 154, "HSE06": 169}, "principal_values_MHz": {"r²SCAN": [179, 179, 193], "LAK": [148, 149, 164], "HSE06": [164, 164, 180]}}], "ESR_pattern's_standard_deviation_mT": {"whole": {"r²SCAN": 126.2, "LAK": 112.7, "HSE06": 135.1}, "without_the_nucleus_that_adds_most": {"r²SCAN": 71.8, "LAK": 63.8, "HSE06": 74.4}}, "run_times": ["r²SCAN single point with spin, and hyperfine couplings, in VASP (167 atoms): 1,700 s on 16 vCPUs (Intel Xeon).", "LAK single point with spin, and hyperfine couplings, in VASP (167 atoms): 3,730 s on 16 vCPUs (Intel Xeon).", "HSE06 single point with spin, and hyperfine couplings, in VASP (167 atoms): 3,513 s on 32 vCPUs (AMD EPYC)."]}